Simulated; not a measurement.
{"reaction": "InH2(OiPr) → InH(OiPr) + H", "what": "Loss of H from dihydrido(isopropoxo)indium as a radical, in the gas", "ligands": {"OiPr": "isopropoxo"}, "about": "Each species is calculated as one uncharged molecule in vacuum, in its lowest form found, whatever its form in a real solid, liquid or vapour. Molecules are chosen to fill series, and some have never been made.", "series": ["Loss of H from MH2(OiPr) as a radical, in the gas", "Loss of X from In(OiPr)X2 as a radical, in the gas", "Loss of H from InH2Z as a radical, in the gas"], "method": {"program": "The DFT code, in Gaussian basis sets, with all electrons and scalar relativity (X2C).", "structures": "Shapes, conformers and spins were searched with the learned potential OrbMol-v2. The lowest few of each spin were then relaxed in PBE0-D3(BJ), which also gave the harmonic vibrations. That used x2c-TZVPPall on C and H, and the energies' basis on other atoms.", "energies": "Single points on those structures, each with a search for lower electronic states, in x2c-TZVPPall (quadruple zeta from K on) with added diffuse functions, and with no counterpoise correction. Open shells are unrestricted, and so is a singlet where that lowers it. Each species has the spin that is lowest in ωB97M-V, which is the main method. ωB97M(2) is a double hybrid.", "CCSD(T)": "On restricted Hartree–Fock orbitals, in x2c-TZVPPall, plus MP2's change on going to x2c-QZVPPall with added diffuse functions. Hf to Hg instead have cc-pwCVTZ-PP and cc-pwCVQZ-PP, with core potentials. The valence is correlated, with any shells just under it, and the rest is frozen. It isn't extrapolated to a complete basis.", "thermal_terms": "An ideal gas at 1 bar, of rigid rotors with PBE0-D3(BJ)'s unscaled harmonic vibrations. The entropy of modes under about 100 cm⁻¹ is damped by Grimme's formula. Only one conformer counts, so entropies and free energies of floppy molecules are rough. All the methods share these terms, and the spin–orbit shift.", "charges_and_bond_orders": "Intrinsic charges and spin populations come from the DFT code's own form of intrinsic atomic orbitals, and bond orders are Wiberg–Mayer indices in similar orbitals.", "spin_orbit_coupling": "Its shift is that of self-consistent two-component PBE0, in a triple-zeta basis with spin–orbit core potentials on heavy atoms. A light degenerate radical has its first-order lowering instead, and a free F, Cl or Br atom has its hydride's shift plus that lowering (an atom's from the DFT code's built-in PBE atom)."}, "check_against_measurements": "This reaction counts as unchecked, as the check had too few cases like it. On 36 measured main-group bond enthalpies (nearly all to H, halogens or alkyls, and none of them to Ga or In), ωB97M-V is off by a mean of 10 kJ/mol (3.1%), and passes the marks that were set beforehand.", "check_of_the_search": "Of 139 random reactions that were searched again, with 2.5 times the effort and other random starts, 0 of 263 species and 2 of 32 saddles came out over 4 kJ/mol lower. The largest fall in a barrier was 41 kJ/mol (13%). The reaction enthalpies moved by a mean of 0.1 kJ/mol (0.04%). That leaves out 1 whose repeat hadn't ended.", "products_less_reactants": {"enthalpy_at_298_K_kJ_per_mol": {"ωB97M-V": 293.6, "PBE0-D3(BJ)": 275.7, "r²SCAN-D4": 275.3, "ωB97M(2)": 291.5, "CCSD(T)": 292.1}, "agreement": "The 5 values agree on its sign. They span 18 kJ/mol, or 6% of ωB97M-V's.", "its_parts_kJ_per_mol": {"ωB97M-V electronic energy": 308.1, "spin–orbit shift": 0.1, "PBE0-D3(BJ) zero-point energy": -19.5, "heating to 298 K": 4.9}, "PBE0-D3(BJ)_entropy_at_298_K_J_per_mol_K": 110, "ωB97M-V_Gibbs_energy_at_1_bar_kJ_per_mol": {"298 K": 261, "500 K": 238, "700 K": 215}, "D3(BJ)_dispersion's_part_of_PBE0's_value_kJ_per_mol": -0.6}, "the_broken_bond_in_PBE0-D3(BJ)": {"ligand": "H", "distances_Å": {"In–H": 1.715}, "bond_order": 0.91, "relaxed_force_constant_N_per_m": 193, "ligand's_intrinsic_charge_e": -0.18, "ligand's_Bader_charge_e": -0.34, "electronic_energy_to_part_the_unrelaxed_fragments_kJ_per_mol": 295, "their_relaxation_afterwards_kJ_per_mol": {"the rest": -6, "the ligand": 0}}, "ceilings_on_the_rate": {"method": "A rough ceiling, as no path was searched: the equilibrium constant, times the rate at which the two products would rejoin if every collision of hard spheres 5 Å across did so, and at most kT/h. A barrier to rejoining, a change of spin or the need to line up makes the real rate lower, perhaps by powers of ten. It's the forward rate alone, in the high-pressure limit, so a small molecule at a reactor's pressure can be far slower, and a surface far faster. The rates aren't checked against measurements, and an error of 10 kJ/mol changes one 8-fold at 300 °C. The methods share their entropies, whose error can be tenfold too, and isn't in the spread.", "200 °C": {"log10_of_the_rate_per_s": {"ωB97M-V": -16.0, "PBE0-D3(BJ)": -14.1, "r²SCAN-D4": -14.0, "ωB97M(2)": -15.8, "CCSD(T)": -15.9}, "spread_across_methods_in_powers_of_ten": 2.0, "in_ωB97M-V": {"set_by": "the products' parting", "ΔH_kJ_per_mol": 295, "log10_of_the_prefactor_of_exp(−ΔH/RT)_per_s": 16.6}}, "300 °C": {"log10_of_the_rate_per_s": {"ωB97M-V": -10.4, "PBE0-D3(BJ)": -8.8, "r²SCAN-D4": -8.7, "ωB97M(2)": -10.2, "CCSD(T)": -10.3}, "spread_across_methods_in_powers_of_ten": 1.7, "in_ωB97M-V": {"set_by": "the products' parting", "ΔH_kJ_per_mol": 296, "log10_of_the_prefactor_of_exp(−ΔH/RT)_per_s": 16.6}}, "400 °C": {"log10_of_the_rate_per_s": {"ωB97M-V": -6.4, "PBE0-D3(BJ)": -5.0, "r²SCAN-D4": -5.0, "ωB97M(2)": -6.3, "CCSD(T)": -6.3}, "spread_across_methods_in_powers_of_ten": 1.4, "in_ωB97M-V": {"set_by": "the products' parting", "ΔH_kJ_per_mol": 296, "log10_of_the_prefactor_of_exp(−ΔH/RT)_per_s": 16.6}}}, "species": [{"species": "InH2(OiPr)", "name": "dihydrido(isopropoxo)indium", "formula": "C3H9InO", "spin": "singlet", "starts_relaxed": {"by the learned potential": 32, "by DFT, until clearly higher": 2}, "in_PBE0-D3(BJ)": {"bonds_to_the_centre": [{"ligand": "H", "count": 1, "distances_Å": {"In–H": 1.715}, "bond_order": 0.91, "relaxed_force_constant_N_per_m": 193, "ligand's_intrinsic_charge_e": -0.18}, {"ligand": "H", "count": 1, "distances_Å": {"In–H": 1.704}, "bond_order": 0.93, "relaxed_force_constant_N_per_m": 203, "ligand's_intrinsic_charge_e": -0.17}, {"ligand": "OiPr", "count": 1, "distances_Å": {"In–O": 1.987}, "bond_order": 0.81, "relaxed_force_constant_N_per_m": 292, "ligand's_intrinsic_charge_e": -0.49}], "angles_degrees": {"H–In–H": [136], "H–In–O": [112]}, "centre's_charge_e": {"intrinsic": 0.83, "Bader": 1.32}, "dipole_moment_D": 1.56, "highest_filled_level_eV": -7.33, "orbital_gap_eV": 5.79, "zero_point_energy_kJ_per_mol": 286.9, "entropy_at_298_K_J_per_mol_K": 374, "strongest_harmonic_infrared_bands_[cm⁻¹,km/mol]": [[545, 204], [1164, 128], [1834, 108], [1875, 172], [3124, 115]], "atoms_Å": "In 0.000 0.000 0.000; H -0.891 -0.231 1.447; H -0.116 -0.545 -1.611; C 1.825 3.306 1.359; C 1.889 1.795 1.496; C 3.270 1.332 1.923; O 1.561 1.202 0.262; H 2.082 3.800 2.299; H 0.822 3.623 1.066; H 2.524 3.637 0.588; H 1.172 1.493 2.278; H 4.006 1.614 1.166; H 3.561 1.779 2.876; H 3.295 0.246 2.030"}}, {"species": "InH(OiPr)", "name": "hydrido(isopropoxo)indium", "formula": "C3H8InO", "spin": "doublet", "⟨S²⟩_in_ωB97M-V": 0.757, "starts_relaxed": {"by the learned potential": 32, "by DFT, until clearly higher": 2}, "in_PBE0-D3(BJ)": {"bonds_to_the_centre": [{"ligand": "H", "count": 1, "distances_Å": {"In–H": 1.77}, "bond_order": 0.9, "relaxed_force_constant_N_per_m": 145, "ligand's_intrinsic_charge_e": -0.15}, {"ligand": "OiPr", "count": 1, "distances_Å": {"In–O": 2.009}, "bond_order": 0.86, "relaxed_force_constant_N_per_m": 244, "ligand's_intrinsic_charge_e": -0.43}], "angles_degrees": {"H–In–O": [110]}, "centre's_charge_e": {"intrinsic": 0.58, "Bader": 0.94}, "centre's_intrinsic_spin_population": 0.66, "dipole_moment_D": 1.5, "highest_filled_level_eV": -5.71, "orbital_gap_eV": 2.79, "zero_point_energy_kJ_per_mol": 267.4, "entropy_at_298_K_J_per_mol_K": 369, "strongest_harmonic_infrared_bands_[cm⁻¹,km/mol]": [[1008, 56], [1196, 116], [1573, 251], [3106, 81], [3130, 45]], "atoms_Å": "In 0.000 0.000 0.000; H -1.479 0.767 -0.596; C 1.498 -3.214 0.335; C 0.479 -2.723 1.349; C 1.154 -2.157 2.587; O -0.412 -1.805 0.782; H 0.994 -3.606 -0.550; H 2.147 -2.388 0.025; H 2.131 -4.001 0.751; H -0.130 -3.585 1.661; H 0.406 -1.800 3.297; H 1.798 -1.315 2.311; H 1.774 -2.906 3.084"}}, {"species": "H", "name": "hydrogen atom", "formula": "H", "smiles": "[H]", "spin": "doublet", "⟨S²⟩_in_ωB97M-V": 0.75}], "run_times": ["search over shapes, conformers and spins, with the learned potential OrbMol-v2, 2 runs (13 to 14 atoms): 37 to 67 s each on 4 vCPUs (AMD EPYC).", "PBE0-D3(BJ) relaxations and vibrations, in the DFT code, 3 runs (1 to 14 atoms): 4 to 266 s each on 4 vCPUs (AMD EPYC, Intel Xeon).", "single points in four functionals, with PBE0's charges and bond orders, in the DFT code, 3 runs (1 to 14 atoms): 7 to 159 s each on 4 vCPUs (AMD EPYC, Intel Xeon).", "PBE0 single points without and with spin–orbit coupling, in the DFT code, 3 runs (1 to 14 atoms): 3 to 62 s each on 4 vCPUs (AMD EPYC).", "CCSD(T) in a triple-zeta basis, and MP2 in a quadruple-zeta one, in the DFT code, 2 runs (13 to 14 atoms): 75 to 247 s each on 16 vCPUs (Intel Xeon).", "CCSD(T) in a triple-zeta basis, and MP2 in a quadruple-zeta one, in the DFT code (1 atoms): 2 s on 4 vCPUs (AMD EPYC).", "PBE0-D3(BJ) single points of the two unrelaxed fragments, in the DFT code (13 atoms): 11 s on 4 vCPUs (AMD EPYC)."]}